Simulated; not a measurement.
{"formula": "C9H15N5O3", "space_group": "P-1", "property": "effective masses", "method": {"name": "r²SCAN+rVV10 without spin–orbit coupling or phonons, as the bare bands' conductivity masses, averaged over each edge's carriers at 300 K", "program": "The DFT code and BoltzTraP2 26.3.1"}, "notes": ["A carrier's mass is the harmonic mean over directions.", "The distance to the next band is the least at one k-point, among the states within 0.1 eV of the edge.", "Values are capped at 50 mₑ. A heavier mass is only rough, and the interpolation's noise can make it far too light.", "Coordinates of k are in the reciprocal axes of the conventional cell."], "caution": "Some of these results are doubtful; see the notes after them.", "structure": {"cell": {"a": 7.771, "b": 8.379, "c": 8.881, "alpha": 75.24, "beta": 84.49, "gamma": 65.04}, "sites": [["C", "2i", 0.0653, 0.2533, 0.274], ["C", "2i", 0.1425, 0.8295, 0.158], ["C", "2i", 0.1756, 0.543, 0.1263], ["C", "2i", 0.186, 0.7007, 0.3181], ["C", "2i", 0.2081, 0.3945, 0.4128], ["C", "2i", 0.2273, 0.7012, 0.0496], ["C", "2i", 0.2582, 0.0801, 0.5074], ["C", "2i", 0.3205, 0.2566, 0.6646], ["C", "2i", 0.3339, 0.0852, 0.6485], ["H", "2i", -0.0112, 0.904, 0.1389], ["H", "2i", 0.0035, 0.1567, 0.3231], ["H", "2i", 0.048, 0.6119, 0.756], ["H", "2i", 0.0359, 0.5691, 0.0851], ["H", "2i", 0.0907, 0.7534, 0.4088], ["H", "2i", 0.1476, 0.2166, 0.1719], ["H", "2i", 0.1728, 0.7611, 0.9306], ["H", "2i", 0.2049, 0.9269, 0.144], ["H", "2i", 0.2795, 0.4135, 0.1065], ["H", "2i", 0.3311, 0.6617, 0.3551], ["H", "2i", 0.3542, 0.627, 0.6175], ["H", "2i", 0.3811, 0.6553, 0.0453], ["H", "2i", 0.3734, 0.3924, 0.7989], ["H", "2i", 0.3996, 0.7202, 0.7269], ["H", "2i", 0.4256, 0.159, 0.8837], ["O", "2i", 0.2494, 0.9464, 0.4829], ["O", "2i", 0.3989, 0.6041, 0.7218], ["O", "2i", 0.4827, 0.9163, 0.8769], ["N", "2i", 0.1686, 0.5401, 0.2941], ["N", "2i", 0.1852, 0.2454, 0.3956], ["N", "2i", 0.2645, 0.4033, 0.546], ["N", "2i", 0.3664, 0.2733, 0.7981], ["N", "2i", 0.4124, 0.9245, 0.7508]], "relaxed_in": "r²SCAN+rVV10", "starting_structure": "a measured one from the Crystallography Open Database"}, "values": {"electron_mass_mₑ": 5.3, "electron_masses_by_direction_mₑ": {"at 15° from [1−10]": 2.8, "at 16° from the normal to the ab plane": 5.8, "at 5° from [110]": 27}, "electron_density_of_states_mass_mₑ": 5.0, "effective_density_of_conduction_states_at_300_K_per_cm3": 2.8e+20, "conduction_bottom_at": "zone-boundary point k = (0, 0.5, 0.5)", "distance_to_the_next_conduction_band_eV": 0.12, "hole_mass_mₑ": 8.1, "hole_masses_by_direction_mₑ": {"along b": 2.7, "at 16° from [1−11]": "over 50", "at 19° from [10−1]": "over 50"}, "hole_density_of_states_mass_mₑ": 12, "effective_density_of_valence_states_at_300_K_per_cm3": 9.9e+20, "valence_top_at": "zone-boundary point k = (0, 0.5, 0)", "distance_to_the_next_valence_band_eV": 0.14}, "ground_state": {"method": "r²SCAN+rVV10", "program": "dft", "energy_above_hull_meV_per_atom": 216, "magnetic_order": "none"}, "notes_on_the_results": {"notes": ["The valence band comes within 0.02 eV of its top at the zone-boundary point k = (0, 0.5, 0.5) too.", "Holes, whose edge lies at the zone-boundary point k = (0, 0.5, 0): 2.70 mₑ along b, 980 at 16° from [1−11] and 1800 at 19° from [10−1], with a harmonic mean of 8.07. Their band comes within 0.02 eV of that edge at the zone-boundary point k = (0, 0.5, 0.5), where the gap counts as direct. Their density-of-states mass, with all bands and valleys, is 11.6 mₑ. At the edge's own wavevector, the next band lies 0.15 eV lower. Among the states within 0.1 eV of the edge, that vertical distance falls to about 0.14 eV.", "The gap of these bands, 1.72 eV, is well under HSE06's with spin–orbit coupling, 3.04, so their edges may be other states than the real ones, or have other shapes.", "The remaining notes are on the crystal's structure and ground state.", "In our tests on crystals of molecules, so narrow a gap in r²SCAN+rVV10 was typically 25 to 40% narrower than HSE06's, which may itself be too narrow."], "on_the_method": {"known_error": "We have no test on crystals of molecules or on bands as narrow as its electrons' and holes', whose masses depend strongly on the functional, and whose real carriers often hop as small polarons."}}, "run_times": {"this_property": ["r²SCAN+rVV10 single point with band energies, 4 runs (64 atoms, 3×3×3 k-mesh): from 18 s (bands at 61 k-points) to 45 s (bands at 320 k-points) on 16 vCPUs (AMD EPYC), summing to 2.3 min.", "BoltzTraP2, band interpolation and Boltzmann transport (64 atoms, 4 bands, 310 irreducible k-points): 2 s on 4 vCPUs (Intel Xeon).", "Together these used 37 vCPU-minutes."]}}